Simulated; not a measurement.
{"formula": "CaRhSi2", "space_group": "Pnma", "property": "optical response and colour of a metal", "method": {"name": "r²SCAN", "program": "dft", "known_error": "In our tests on 21 metals, its reflectance near 633 nm missed the measured one by 4 percentage points in the median, but by 19 to 28 in copper, TiN and AuAl₂, and in an earlier test by 38 in VN."}, "notes": ["The spectrum is that of independent particles, without local fields or spin–orbit coupling. The free electrons' damping isn't calculated, but taken as 0.1 eV. The transitions between bands are smeared by 0.1 eV, and their lifetimes, which would smooth peaks and dips, are left out.", "A reflectance is a flat surface's at normal incidence, and the colour is that of its mirror reflection in daylight. They and ε are means over polarisations. The film is free-standing and has that mean ε, and the sunlight is AM1.5G. The sphere is far smaller than the wavelength, and a value for a range is a mean over photon energy.", "The lowest plasmon is taken as the first energy at which ε₁ rises through zero with an ε₂ under 2, or under 5 if that zero is sharp. The strongest peak of energy loss can lie far higher. Over 8 eV ε₁ often grazes zero, so the plasmon can be many eV wide, and another zero could have counted. Its energy hasn't been tested against measurement."], "caution": "The crystal's structure or ground state is in some doubt; see the notes after the results.", "structure": {"cell": {"a": 7.29, "b": 3.864, "c": 10.187}, "sites": [["Ca", "4c", 0.1364, 0.25, 0.1264], ["Rh", "4c", 0.0096, 0.25, 0.6177], ["Si", "4c", 0.1734, 0.25, 0.8205], ["Si", "4c", 0.1843, 0.25, 0.4247]], "relaxed_in": "r²SCAN", "starting_structure": "a calculated one from the Alexandria database"}, "values": {"unscreened_plasma_energy_of_free_electrons_eV": 3.31, "least_unscreened_plasma_energy_over_polarisations_eV": 2.25, "polarisation_of_plasmon_and_onset": "along b", "lowest_plasmon_eV": 16.41, "interband_onset_eV": null, "reflectance_percent": {"450 nm": 41, "550 nm": 55, "633 nm": 58, "650 nm": 58}, "permittivity_at_633_nm": {"ε1": -5.0, "ε2": 19}, "interband_ε2": {"0.5 eV": 33, "0.75 eV": 29, "1 eV": 32, "1.25 eV": 32, "1.5 eV": 23, "2 eV": 18, "3 eV": 7.8, "5 eV": 7.1}, "plasmonic_quality_−ε1/ε2_at_633_nm": 0.26, "colour_CIELAB": {"L*": 79, "a*": -2, "b*": 13, "C*": 13}, "sunlight_absorbed_by_an_opaque_piece_percent": 44, "daylight_through_a_10_nm_film_percent": 30, "width_of_hyperbolic_range_eV": 0.0, "absorption_of_a_small_sphere_in_water_um2_per_um3": {"400 to 700 nm": 23, "700 to 1350 nm": 5.1}, "mean_interband_ε2_from_800_to_2500_nm": 30}, "ground_state": {"method": "r²SCAN", "program": "dft", "energy_above_hull_meV_per_atom": 51, "magnetic_order": "none"}, "notes_on_the_results": {"notes": ["The free electrons' plasma energy is 3.31 eV (2.2 along a, 4.5 along b and 2.8 along c). The plasmon is given for light polarised along b, where the crystal conducts best. That polarisation's ε₁ first rises through zero at 3.41 eV, but with an ε₂ of 6.6 that is too damped to count as a plasmon. The lowest zero that is sharp, or has little loss, is the plasmon at 16.41 eV.", "Up to 8 eV, the mean ε₂ of the transitions between bands has a local peak of 9.3 at 4.0 eV. For light polarised along b, the ε₂ of the transitions between bands is already over 1 at 0.3 eV, the lowest energy that is looked at, so no onset is given. A clear window, in which it stays under 1 just above the plasmon, is looked for only where the plasmon lies under 5 eV.", "At 633 nm, depending on the polarisation, it reflects 62% along a, 55% along b and 57% along c, a contrast of 7 points.", "The absorption of a small sphere of it in water has no strong, clear peak between 0.5 and 5 eV, but rises to 57 μm² per μm³ by 5 eV. The sphere's plasmon needs ε₁ near −3.5 and a small ε₂.", "From 5.37 eV to 6.89 eV, ε₁ is negative for one polarisation and positive for another, and that is the widest of several such stretches. But to count as hyperbolic it has to be larger in size than ε₂ in both, and no such range is 0.05 eV wide. Within that stretch it comes nearest at 5.68 eV, where ε is −0.39 + 7.4i along a, 0.80 + 5.9i along b and −0.66 + 6.7i along c.", "The remaining notes are on the crystal's structure and ground state.", "The crystal lies 51 meV per atom above another structure of this formula, one from Alexandria in space group P2_1/m."]}, "run_times": {"this_property": ["r²SCAN single point with independent-particle optics (16 atoms, 192 k-points, 96-point k-mesh for the optics, 196 bands, k·p interpolation between the k-points): 3.2 min on 4 vCPUs (Intel Xeon)."]}}